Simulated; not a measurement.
{"formula": "Na3ScCr2Te6", "space_group": "C2/m", "property": "refractive index and optical absorption", "method": {"name": "r²SCAN+rVV10 by independent particles, moved to HSE06's gap, without excitons, local fields, phonons or spin–orbit coupling", "program": "dft", "known_error": "In our test on PbTe, whose gap spin–orbit coupling nearly closes, this method falsely made it a solar cell of 28% efficiency."}, "notes": ["In a magnet one shift for all transitions is crude, and those within an ion's own shell, which colour many such crystals, are missing. If p, d or f levels of Te form a band edge, spin–orbit coupling mixes them, which can brighten a weak or forbidden transition, though not one that parity forbids.", "Spin–orbit coupling, which is left out, narrows the band gap by an estimated 0.29 eV, and may move the onsets by as much. A solar cell's efficiency could be far from this one.", "HSE06 can open a false gap in a magnetic chalcogenide, pnictide or intermetallic compound of V, Cr, Fe, Co or Ni that is really a metal, or make a real gap far too wide: in one of our tests three times the measured one.", "The onsets share the error of HSE06's gap. In our tests on 44 magnetic insulators of 3d metals, HSE06 missed the measured gap, mostly an edge of absorption, by 0.7 eV on average, and was usually too wide.", "The remaining notes are on the crystal's structure and ground state.", "Without a U, the gap in r²SCAN+rVV10 of a compound with moments on an open d shell can be several times too narrow.", "With spin–orbit coupling a gap in r²SCAN+rVV10 is usually too narrow, so it needn't be nearer the real one than the gap without.", "r²SCAN+rVV10 can choose the wrong magnetic order, or give one to a crystal that really has none."], "caution": "Some of these results are doubtful; see the notes after them.", "structure": {"cell": {"a": 7.099, "b": 12.289, "c": 7.733, "beta": 107.84}, "sites": [["Na", "2a", 0, 0, 0], ["Na", "4g", 0, 0.3379, 0], ["Sc", "2d", 0, 0.5, 0.5], ["Cr", "4h", 0, 0.167, 0.5], ["Te", "4i", 0.2219, 0, 0.7103], ["Te", "8j", 0.2445, 0.3258, 0.7108]], "relaxed_in": "r²SCAN+rVV10", "starting_structure": "a calculated one from the Alexandria database"}, "values": {"refractive_index_at_long_wavelengths": 3.1, "electronic_permittivity": 9.6, "refractive_index_at_589_nm": 3.46, "refractive_index_at_589_nm_by_polarisation": {"perpendicular to the ab plane": 3.06, "along b": 3.63, "along a": 3.65}, "birefringence_at_long_wavelengths": 0.464, "birefringence_at_589_nm": 0.585, "abbe_number": null, "onset_of_direct_absorption_at_1_per_μm_eV": 1.44, "onset_above_band_gap_eV": 0.54, "onset_of_direct_absorption_at_10_per_μm_eV": 1.48, "direct_absorption_at_589_nm_per_μm": 16, "efficiency_of_an_ideal_solar_cell_0.5_μm_thick_by_direct_absorption_percent": 18.5}, "ground_state": {"method": "r²SCAN+rVV10", "program": "dft", "energy_above_hull_meV_per_atom": 24, "magnetic_order": "antiferromagnetic", "kind_of_order_is_decided_in_this_method": false}, "notes_on_the_results": {"notes": ["Spin–orbit coupling takes much of r²SCAN+rVV10's gap, so this spectrum, which lacks it, may be far from the real one.", "Every transition is moved up by 0.31 eV, which makes the least direct gap 1.05 eV, as in HSE06. The band gap in HSE06 is 0.90 eV, and without phonons nothing is absorbed between the two.", "The transition across r²SCAN+rVV10's least direct gap is forbidden or nearly so: its Kane energy 2|p|²/m is under 0.01 eV. The first transition at that point whose mean Kane energy is 1 eV or more lies 0.41 eV higher.", "Direct absorption that is under 1 per μm, but can still matter in a thick piece, begins at the least direct gap of 1.05 eV.", "The polarisations' onsets lie close together: their spread, from where one reaches 1 per μm to where all do, is 0.03 eV.", "Up to 8 eV, the mean ε₂, smoothed by 0.1 eV, has peaks of 6.3 at 1.6 eV, 9.0 at 3.1 eV, 9.3 at 4.0 eV and 6.5 at 7.0 eV.", "Light of 589 nm lies above the direct gap, so the index there is the real part of a complex one, which we haven't tested and which can change fast with the wavelength. The mean index rises by 0.1419 from 656 to 486 nm, for an Abbe number of 17.3, which doesn't count, since the crystal absorbs at or near those wavelengths.", "Sunlight (AM1.5G) offers 52.1 mA/cm² above the band gap of 0.90 eV, of which a film 500 nm thick on a mirror, with no reflection at its front, absorbs 33.4 by direct transitions. With only the radiative loss of a perfect absorber with that gap, a film's efficiency would be 18.5%.", "The remaining notes are on the crystal's structure and ground state.", "The magnetic order is undecided, since the lowest states are too close to rank with confidence.", "The gap depends on the order: in r²SCAN+rVV10 and on the same k-points, another state, with a net moment of 6.0 μB per formula unit, has a gap that is 0.17 eV narrower.", "The ground state's band edges weren't searched for again with spin–orbit coupling, so its gap with that may be too wide."]}, "run_times": {"this_property": ["HSE06 single point with band energies, 2 runs (24 atoms, 12 k-points, bands at 7 k-points, spin-polarised): 1.7 to 2.0 min each on 32 vCPUs (Intel Xeon).", "PBEsol+U single point, 6 runs (24 atoms, 4 k-points, spin-polarised): 15 to 22 s each on 4 vCPUs (Intel Xeon), summing to 1.9 min.", "PBEsol+U search for the lowest filling of the orbitals (24 atoms, 4 k-points, spin-polarised, light settings): 18 s on 4 vCPUs (Intel Xeon).", "r²SCAN+rVV10 single point with independent-particle optics (24 atoms, 81 k-points, 307 bands, k·p interpolation between the k-points, spin-polarised): 5.8 min on 16 vCPUs (Intel Xeon).", "r²SCAN+rVV10 single point with independent-particle optics (24 atoms, 81 k-points, 1 k-point for the optics, 67 empty bands, spin-polarised): 70 s on 16 vCPUs (AMD EPYC).", "Together these used 4.0 vCPU-hours."]}}